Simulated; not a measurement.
{"material": "amorphous Si₅₄Ca₂₇La₁₉ oxide", "nominal_atomic_percent": {"Ca": 10.25, "La": 7.21, "O": 62.05, "Si": 20.49}, "how_its_cells_were_made": "The learned potential PET-MAD-S 1.6 cooled 6 melts of about 101 atoms (starting temperature 3600 to 4200 K) at 80 to 93 K/ps, with its pressure corrected to DFT's, to 45% of their starting temperature, and then to 300 K in a few ps. VASP, in r²SCAN+rVV10 without spin, then relaxed each glass's atoms and volume at 0 K. Springs kept the hot anions from pairing. So fast a quench leaves more disorder than a real glass has, and the composition may really crystallise or unmix.", "cell": "Number 1 of 6. One cell's values scatter about the glass's.", "atoms_in_the_cell": {"Ca": 10, "La": 8, "O": 64, "Si": 21}, "structure": {"method": "A learned potential's quench, last relaxed in r²SCAN+rVV10 by our DFT code.", "cubic_cell_side_angstrom": 11.304, "positions_angstrom": {"Ca": [[10.84, 10.74, 5.17], [2.33, 1.62, 3.1], [1.78, 5.17, 6.31], [9.71, 7.27, 4.49], [5.01, 6.19, 7.71], [0.56, 4.4, 1.0], [6.84, 0.94, 5.42], [10.38, 4.59, 8.01], [1.63, 6.87, 9.16], [4.65, 3.72, 4.37]], "La": [[4.29, 5.83, 0.64], [7.54, 9.41, 7.66], [8.9, 10.64, 11.13], [7.32, 7.91, 1.74], [3.97, 0.07, 7.25], [0.34, 9.37, 1.8], [7.94, 4.23, 0.3], [9.3, 2.64, 3.27]], "O": [[2.87, 9.82, 0.79], [2.26, 9.8, 9.38], [4.58, 2.28, 2.61], [4.67, 10.19, 10.29], [7.26, 2.49, 1.86], [6.78, 7.22, 8.46], [9.22, 8.03, 6.86], [3.22, 1.0, 10.73], [6.55, 6.43, 11.07], [2.18, 3.24, 4.74], [7.69, 1.97, 7.47], [8.95, 6.63, 10.0], [3.28, 0.44, 4.97], [8.48, 0.46, 3.92], [0.18, 8.74, 5.88], [9.0, 6.18, 1.24], [3.3, 7.75, 10.54], [2.97, 7.16, 7.15], [0.25, 7.06, 3.03], [4.84, 7.41, 5.33], [0.09, 1.65, 4.47], [8.4, 3.72, 9.35], [4.05, 9.96, 3.19], [10.04, 11.26, 1.85], [6.48, 5.51, 5.49], [5.32, 5.83, 3.14], [8.29, 4.42, 6.9], [0.06, 6.31, 11.05], [9.88, 3.5, 1.32], [0.05, 6.48, 7.31], [8.58, 0.01, 9.0], [4.03, 4.52, 6.52], [5.28, 0.97, 8.99], [7.69, 10.17, 1.88], [4.96, 2.08, 6.34], [7.54, 8.84, 10.32], [11.26, 3.84, 6.05], [1.48, 10.48, 3.58], [4.98, 8.18, 1.42], [2.4, 6.69, 4.63], [1.36, 1.8, 6.89], [2.27, 5.4, 2.21], [1.4, 4.59, 8.6], [10.26, 1.91, 8.03], [5.88, 10.48, 6.59], [0.03, 10.36, 10.69], [3.72, 5.39, 9.52], [1.31, 1.97, 1.11], [7.2, 7.59, 4.03], [5.97, 3.89, 8.1], [2.53, 7.98, 2.39], [2.43, 3.58, 10.82], [11.29, 8.63, 8.64], [3.5, 2.91, 8.48], [1.0, 1.8, 9.66], [5.48, 3.78, 0.57], [7.24, 3.11, 4.78], [9.0, 11.28, 6.5], [8.96, 5.05, 4.38], [9.82, 8.45, 0.55], [9.69, 9.38, 3.53], [0.45, 11.08, 8.08], [2.98, 9.25, 5.52], [5.64, 1.06, 0.39]], "Si": [[8.9, 10.64, 2.86], [10.83, 7.99, 7.13], [3.32, 9.34, 10.57], [5.69, 2.38, 1.43], [1.8, 6.67, 3.07], [7.4, 7.26, 9.93], [0.86, 2.64, 5.48], [3.73, 8.99, 1.95], [0.49, 1.39, 8.19], [0.62, 9.98, 9.27], [7.54, 3.49, 8.04], [8.94, 0.95, 7.76], [4.62, 3.27, 7.34], [4.78, 0.56, 10.42], [2.77, 4.12, 9.3], [2.91, 10.35, 4.31], [7.79, 4.53, 5.32], [9.89, 6.89, 0.06], [1.98, 1.98, 10.98], [5.96, 6.63, 4.39], [3.26, 7.66, 5.66]]}}, "density": {"method": "The volume that VASP's r²SCAN+rVV10 gave after the learned potential's quench.", "known_error": "It was 4% from the measured density (root mean square) in 45 oxide glasses and dense films.", "g_per_cm3": 3.59}, "thermal_conductivity": {"method": "Calculated by the harmonic theory of Allen and Feldman, in r²SCAN+rVV10 without spin, by our plane-wave PAW DFT code. That relaxed the cell's atoms again at its volume, to 0.003 eV/Å, and found its force constants by perturbation theory, at 500 eV and Γ. They were interpolated to 4×4×4 wavevectors, with the long-ranged forces of the Born charges. A mode's diffusivity sums its couplings to the others by the heat flux, and we gave that sum's delta function a Gaussian's standard deviation of 1.2 meV, which is four spacings of the lower half of the modes. The modes have Bose–Einstein statistics, and the structure is frozen at every temperature. Anharmonicity, the long free paths of sound waves, any electrons' heat and a film's interfaces are left out.", "known_error": "It usually reads low, and it failed its check on films. For about 55 bulk oxide glasses at room temperature, it gave a median 0.8 of the measured value, and 0.65 to 1.1 for eight in ten. About a quarter of those were measured as diffusivities, which we multiplied by our own heat capacities. For 19 oxide and nitride films the median was 0.8 too, but that range was 0.5 to 1.6, and it predicted the changes between one laboratory's films no better than assuming none. In–Zn and In–Ga–Zn oxides read 0.45 to 0.75, and no oxide of Hf or Zr could be checked. Other temperatures are nearly unchecked, and the cold values can be much lower still, as Si₃N₄'s was at 100 K.", "at_300_k_w_per_m_k": 0.658, "along_x_y_and_z_at_300_k_w_per_m_k": [0.619, 0.695, 0.661], "by_temperature_w_per_m_k": {"100 K": 0.362, "150 K": 0.485, "200 K": 0.564, "250 K": 0.619, "300 K": 0.658, "400 K": 0.711, "500 K": 0.743, "600 K": 0.764}}, "dielectric_response": {"method": "Perturbation theory in r²SCAN+rVV10 by our DFT code, on a shifted 2×2×2 mesh, with the ions' part from the harmonic modes at Γ. One soft mode can dominate that part in a cell.", "known_error": "These weren't themselves checked against measurements. In 356 oxide cells both constants were a median 2% above those of a method in VASP, whose static constant erred by about 25% against measured oxides. That one was 1.6 to 1.8 times too high for five of nine films with much La or Zr, and only 0.4 to 0.6 of the four highest measured constants, those of Nb₂O₅, SrTa₂O₆, LaLuO₃ and a bismuth borate.", "electronic_dielectric_constant": 2.89, "static_dielectric_constant": 10.0, "mean_born_charges_e": {"Ca": 2.42, "La": 3.85, "O": -1.88, "Si": 3.11}}, "run_times": ["r²SCAN+rVV10 relaxation, perturbation theory with a field and Allen–Feldman sums in our DFT code (103 atoms): 527 s on 16 vCPUs (AMD EPYC)."]}